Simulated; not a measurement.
{"formula": "Sr3Co(CN)3", "space_group": "P6_3/m", "property": "self-trapping of a carrier as a small polaron", "of": {"carrier": "hole"}, "method": {"name": "r²SCAN supercell at one k-point, searched from several distortions in PBEsol, with the carrier's self-interaction avoided by taking its energy from an orbital of the distorted, neutral cell and its forces from a run with a twentieth of it, and corrected for the cell's size", "program": "VASP 6.6.1, with our DFT code for the permittivities, and pydefect 0.10.1 for the correction", "known_error": "In 34 cases in oxides and halides, of which only three were free holes, it agreed with measurement on whether a carrier traps itself."}, "notes": ["The remaining notes are on the crystal's structure and ground state.", "The gap in r²SCAN is typically 20 to 30% too narrow, by our tests."], "caution": "Some of these results are doubtful; see the notes after them.", "structure": {"cell": {"a": 8.68, "c": 5.389}, "sites": [["Sr", "6h", 0.372, 0.0655, 0.25], ["Co", "2c", "1/3", "2/3", 0.25], ["C", "6h", 0.1492, 0.6957, 0.25], ["N", "6h", 0.0236, 0.7248, 0.25]], "relaxed_in": "r²SCAN", "starting_structure": "a calculated one from the Materials Project"}, "values": {"trapping_energy_eV": null}, "ground_state": {"method": "r²SCAN", "program": "our DFT code", "energy_above_hull_meV_per_atom": 0, "magnetic_order": "none"}, "notes_on_the_results": {"notes": ["The supercell has 60 atoms, and its images lie 10.2 Å apart. In that cell, at one mean-value k-point, away from Γ, VASP relaxed three starting distortions with PBEsol, and then with r²SCAN the lowest that stayed localised. In r²SCAN, at that k-point, the undistorted cell's highest filled orbital is 40% on N, 26% on Co, 19% on Sr and 15% on C, counting only what lies within spheres about the atoms. The hole's level is the energy of the highest filled orbital of the distorted, neutral cell.", "The numbers below aren't settled, and the hole may not be trapped at all, since it is spread over many atoms, and bound only by the correction for the cell's size.", "The hole traps itself, and gains 0.17 eV over a free one at the valence-band top. Its level lies 0.63 eV above that edge, and the distortion costs 0.46 eV of that. In this small cell the hole is on the verge of spreading out, so these numbers are for the lowest-energy structure in which it stayed localised. The true polaron may be a little wider, with a slightly different energy, and its level's depth is less certain than usual.", "17% of its orbital is on one Co, with 33% in all on three N nearby. The Co's 3 bonds to C, of 1.74 Å, lengthen by 0.01 Å.", "These energies already include pydefect's correction for the cell's small size, mostly for the ions' polarisation beyond it. It lowers the hole's energy by 0.20 eV and deepens its level by 0.38 eV, but those parts depend on the supercell, and only the totals belong to the crystal. The correction uses a high-frequency permittivity of 4.9 to 5.8 by axis, and a static permittivity of 10.2 to 12.8 by axis.", "Starting from a distortion around Sr didn't leave the hole there in PBEsol. A lower state may have been missed, since the starting structures covered not the site of C. Co is kept low-spin, though a hole may really make it high-spin.", "Hopping barrier: not settled, since at a hop's midpoint the carrier spreads too far for this cell to show whether it is still bound."]}, "run_times": {"this_property": ["Our DFT code, r²SCAN single point (20 atoms, 45 k-points): 8 s on 4 vCPUs (Intel Xeon 6975P-C).", "Our DFT code, r²SCAN DFPT Γ-point phonons, permittivity and Born charges with their ground state (20 atoms, 45 k-points, further k-points of its own for the field's response): 50 s on 16 vCPUs (AMD EPYC).", "pydefect, finite-size charge corrections, 4 runs: 3 to 7 s each on 4 vCPUs (AMD EPYC), summing to 19 s."]}}